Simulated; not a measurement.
{"formula": "HoAl2", "space_group": "Fd-3m", "property": "phonon-limited electrical resistivity", "method": {"name": "Harmonic phonons and their coupling to the electrons by linear response in r²SCAN, without spin–orbit coupling, and then the Boltzmann equation, whose result our own script scales to the converged plasma energy", "program": "our DFT code", "known_error": "In our tests it gave 0.35 to 1.6 times the measured resistivities of 37 compounds, and typically 0.85 times, but no crystal in those tests has 4f moments."}, "notes": ["The mesh of phonons stands for a supercell 14 Å wide. The electrons' smearing of 0.4 eV, with which the phonons were calculated, can hide a weak charge-density wave. For the sums over the Fermi surface, the phonons and their coupling were interpolated onto a much denser mesh.", "The wire is a square one along an edge of the cubic cell, whose walls scatter every electron diffusely. Wires in other directions may differ: in our two tests on cubic metals, they gave up to 7% more in NiAl, and about twice as much in ReO₃.", "The 4f moments of Ho, which would scatter the carriers too, are left out.", "In our tests on 20 superconductors, λ in r²SCAN was typically 1.5 times the value inferred from experiment.", "The remaining notes are on the crystal's structure and ground state.", "Ho is calculated as trivalent, with its 4f electrons held in the core, so their moment and levels are left out. Its PAW file is pslibrary's, regenerated with an added f projector that was set by agreement with VASP."], "caution": "Some of these results are doubtful; see the notes after them.", "values": {"resistivity_300K_microohm_cm": 33, "resistivity_rise_300K_percent_per_K": 0.38, "resistivity_77K_microohm_cm": 4.4, "resistivity_of_8nm_wire_along_best_of_three_axes_300K_microohm_cm": 55, "current_weighted_mean_free_path_300K_nm": 6.3, "drude_lifetime_300K_fs": 10, "electronic_thermal_conductivity_by_wiedemann_franz_300K_W_per_m_K": 22, "plasma_energy_eV": 3.8, "root_mean_square_fermi_speed_1e6_m_per_s": 0.41, "states_of_both_spins_at_fermi_level_per_eV_per_atom": 0.65, "electron_phonon_coupling_lambda": 0.43, "transport_electron_phonon_coupling": 0.44, "phonon_energy_below_which_half_of_the_transport_coupling_lies_meV": 22, "phonon_energy_below_which_half_of_the_resistivity_at_77K_lies_meV": 14}, "structure": {"origin_choice": 2, "cell": {"a": 7.802}, "sites": [["Ho", "8a", 0.125, 0.125, 0.125], ["Al", "16d", 0.5, 0.5, 0.5]], "relaxed_in": "r²SCAN", "starting_structure": "a calculated one from the Materials Project"}, "ground_state": {"method": "r²SCAN", "program": "our DFT code", "energy_above_hull_meV_per_atom": 0, "magnetic_order_without_4f_moments": "none"}, "notes_on_the_results": {"notes": ["In μΩ cm, the resistivity is 1207 times the transport coupling, λ_tr, over the square of the plasma energy in eV, times 0.93 for how fully 300 K excites the phonons, and times 0.96 for the rest: the current favours the states that scatter least, and the bands change within kT of the Fermi level. The rise with temperature and the value at 77 K are by Ziman's formula, which at 77 K lay 10 to 80% above the full Boltzmann equation in our tests.", "The mean free path isn't scaled to the converged plasma energy, and its convergence with the mesh for the Fermi surface wasn't checked. With an eighth of the points on the mesh for the Fermi surface, the resistivity comes out within 1%, and the wire's differs by under 1%. The full mesh's density of states is within 3% of the converged one. The phonons' own mesh wasn't refined. At q = (0.5, 0.5, 0.5) in the reciprocal axes of the cell that is given, where a distortion would double the primitive cell, the phonons are merely interpolated, so an instability there could be missed.", "The remaining notes are on the crystal's structure and ground state.", "Learned potentials relaxed some other structures of this formula and put them higher, and DFT didn't calculate them, so one may still be lower."]}, "run_times": {"this_property": ["Our DFT code, r²SCAN single point, 2 runs (6 atoms): 4 s (4×4×4 k-mesh) and 5 s (9×9×9 k-mesh) on 4 vCPUs (Intel Xeon).", "Our DFT code, r²SCAN relaxation (6 atoms, 7×7×7 k-mesh, 2 steps): 5 s on 4 vCPUs (Intel Xeon).", "Our DFT code, r²SCAN DFPT electron–phonon coupling with its ground state, Boltzmann resistivity and Eliashberg equations (6 atoms, 432 k-points, 16-point q-mesh, 16,000-point fine k- and q-mesh): 24 min on 16 vCPUs (Intel Xeon).", "Together these used 6.5 vCPU-hours."]}}